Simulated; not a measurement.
{"formula": "Os2OCl8", "space_group": "C2/m", "property": "effective masses", "method": {"name": "r²SCAN+rVV10 without spin–orbit coupling or phonons, as the bare bands' conductivity masses, averaged over each edge's carriers at 300 K", "program": "The DFT code and BoltzTraP2 26.3.1"}, "notes": ["A carrier's mass is the harmonic mean over directions.", "The distance to the next band is the least at one k-point, among the states within 0.1 eV of the edge.", "Spin–orbit coupling on its heavy atoms can change the masses markedly.", "The moments are held in their order, which a real crystal may have lost at 300 K. Another order, even of nearly the same energy, can halve or double a heavy mass.", "Values are capped at 50 mₑ. A heavier mass is only rough, and the interpolation's noise can make it far too light.", "The remaining notes are on the crystal's structure and ground state.", "Without a U, the gap in r²SCAN+rVV10 of a compound with moments on an open d shell can be several times too narrow.", "The magnetic orders were compared without spin–orbit coupling, which is strong on Os, and can change which is lowest.", "r²SCAN+rVV10 can choose the wrong magnetic order, or give one to a crystal that really has none."], "caution": "Some of these results are doubtful; see the notes after them.", "values": {"electron_mass_mₑ": 5.5, "electron_masses_by_direction_mₑ": {"along b": 2.4, "at 12° from a": 9.3, "at 12° from the normal to the ab plane": "over 50"}, "electron_density_of_states_mass_mₑ": 7.8, "effective_density_of_conduction_states_at_300_K_per_cm3": 5.5e+20, "distance_to_the_next_conduction_band_of_its_spin_eV": 0.04, "hole_mass_mₑ": 4.6, "hole_masses_by_direction_mₑ": {"along b": 2.3, "at 2° from c": 5.6, "at 2° from the normal to the bc plane": 27}, "hole_density_of_states_mass_mₑ": 4.3, "effective_density_of_valence_states_at_300_K_per_cm3": 2.2e+20, "distance_to_the_next_valence_band_of_its_spin_eV": 0.07}, "structure": {"cell": {"a": 10.631, "b": 7.848, "c": 6.565, "beta": 96.78}, "sites": [["Os", "4i", 0.0748, 0, 0.2636], ["O", "2a", 0, 0, 0], ["Cl", "4i", 0.1382, 0, 0.6261], ["Cl", "4i", 0.2775, 0, 0.2006], ["Cl", "8j", 0.0721, 0.2906, 0.2797]], "relaxed_in": "r²SCAN+rVV10", "starting_structure": "a calculated one from the Alexandria database"}, "ground_state": {"method": "r²SCAN+rVV10", "program": "dft", "energy_above_hull_meV_per_atom": 25, "magnetic_order": "antiferromagnetic"}, "notes_on_the_results": {"notes": ["Electrons: 2.37 mₑ along b, 9.27 at 12° from a and 68 at 12° from the normal to the ab plane, with a harmonic mean of 5.51. Their density-of-states mass, with all bands and valleys, is 7.84 mₑ. At the edge's own wavevector, the next band of its spin lies 0.12 eV higher. Among the states within 0.1 eV of the edge, that vertical distance falls to about 0.04 eV.", "The gap of these bands, 0.72 eV, is well under HSE06's, 1.69, so their edges may be other states than the real ones, or have other shapes.", "The magnetic cell is twice as large as the crystal's primitive cell. That folds the bands, so the next band can be the same one, brought from another wavevector.", "The remaining notes are on the crystal's structure and ground state.", "Another structure of this formula, one from Alexandria in space group P-1, lies 12 meV per atom below the crystal."], "on_the_method": {"known_error": "We have no test on magnets or on bands as narrow as its electrons' and holes', whose masses depend strongly on the functional, and whose real carriers often hop as small polarons."}}, "run_times": {"this_property": ["r²SCAN+rVV10 single point with band energies, 5 runs (22 atoms, 75 k-points, spin-polarised): from 25 s (bands at 35 k-points) to 2.4 min (bands at 244 k-points) on 16 vCPUs (Intel Xeon), summing to 7.6 min.", "BoltzTraP2, band interpolation and Boltzmann transport (22 atoms, 18 bands, 295 irreducible k-points): 5 s on 4 vCPUs (Intel Xeon).", "Together these used 2.0 vCPU-hours."]}}